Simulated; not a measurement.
{"formula": "Li2NpMo2O10", "space_group": "P-1", "property": "effective masses", "method": {"name": "r²SCAN without spin–orbit coupling or phonons, as the bare bands' conductivity masses, averaged over each edge's carriers at 300 K", "program": "The DFT code and BoltzTraP2 26.3.1"}, "notes": ["A carrier's mass is the harmonic mean over directions.", "The distance to the next band is the least at one k-point, among the states within 0.1 eV of the edge.", "A density-of-states mass is that of one band with both spins which would hold as many carriers.", "The moments are held in their order, which a real crystal may have lost at 300 K. Another order, even of nearly the same energy, can halve or double a heavy mass.", "Values are capped at 50 mₑ. A heavier mass is only rough, and the interpolation's noise can make it far too light.", "In reality an actinide's 5f bands are much changed by spin–orbit coupling and by correlation, which are left out, so the figures for any edge that is made of them are only a rough guide.", "Coordinates of k are in the reciprocal axes of the conventional cell.", "The remaining notes are on the crystal's structure and ground state.", "A partly filled 5f shell has several states in r²SCAN, and a calculation can end in one that is up to 0.1 eV per atom above the lowest, with another gap and another ranking of the magnetic orders.", "The ground state's moments on neptunium are the spins alone, without the orbital moments that spin–orbit coupling brings. The real moments on neptunium, and their order, may be quite different, or they may vanish.", "r²SCAN puts the filled 5f levels of neptunium too high and the empty ones too low, so the real gap may be much wider than r²SCAN's, as it was by 1.5 to 2 eV in our tests of three dioxides.", "With spin–orbit coupling a gap in r²SCAN is usually too narrow, so it needn't be nearer the real one than the gap without.", "r²SCAN can choose the wrong magnetic order, or give one to a crystal that really has none."], "caution": "Some of these results are doubtful; see the notes after them.", "values": {"electron_mass_mₑ": 5.2, "electron_masses_by_direction_mₑ": {"along b": 1.8, "at 15° from [10−1]": 49, "at 15° from the normal to the bc plane": "over 50"}, "electron_density_of_states_mass_mₑ": 7.4, "effective_density_of_conduction_states_at_300_K_per_cm3": 5e+20, "conduction_bottom_at": "zone-boundary point k = (0, 0, 0.5)", "distance_to_the_next_conduction_band_of_its_spin_eV": 0.03, "distance_to_the_conduction_bottom_of_the_other_spin_eV": 0.33, "hole_mass_mₑ": "over 50", "hole_masses_by_direction_mₑ": {"at 2° from a": "over 50", "at 20° from [011]": "over 50", "at 14° from [01−1]": "over 50"}, "hole_density_of_states_mass_mₑ": 27, "effective_density_of_valence_states_at_300_K_per_cm3": 3.6e+21, "valence_top_at": "zone-boundary point k = (0, 0, 0.5)", "distance_to_the_next_valence_band_of_its_spin_eV": 1.18, "distance_to_the_valence_top_of_the_other_spin_eV": 0.92}, "structure": {"cell": {"a": 5.374, "b": 5.77, "c": 8.221, "alpha": 107.88, "beta": 100.66, "gamma": 104.46}, "sites": [["Li", "2i", 0.475, 0.2144, 0.4269], ["Np", "1a", 0, 0, 0], ["Mo", "2i", 0.0813, 0.3454, 0.6961], ["O", "2i", 0.0194, 0.6243, 0.8246], ["O", "2i", 0.2109, 0.2056, 0.8457], ["O", "2i", 0.2212, 0.875, 0.4559], ["O", "2i", 0.3058, 0.4352, 0.5803], ["O", "2i", 0.307, 0.0564, 0.1567]], "relaxed_in": "r²SCAN", "starting_structure": "a guess, made by putting other elements into another crystal's structure, and relaxing or resizing it with learned potentials"}, "ground_state": {"method": "r²SCAN", "program": "dft", "energy_above_hull_meV_per_atom": 0, "magnetic_order": "ferromagnetic", "kind_of_order_is_decided_in_this_method": false}, "notes_on_the_results": {"notes": ["Electrons, whose edge lies at the zone-boundary point k = (0, 0, 0.5): 1.81 mₑ along b, 49.4 at 15° from [10−1] and 470 at 15° from the normal to the bc plane, with a harmonic mean of 5.23. Their density-of-states mass, that of one band with both spins which would hold as many carriers as all their valleys do, is 7.37 mₑ. At the edge's own wavevector, the next band of its spin lies 0.11 eV higher. Among the states within 0.1 eV of the edge, that vertical distance falls to about 0.03 eV. The other spin's edge lies about 0.33 eV higher.", "Holes, whose edge lies at the zone-boundary point k = (0, 0, 0.5): 1100 mₑ at 2° from a, 8100 at 20° from [011] and 17000 at 14° from [01−1], with a harmonic mean of 2700. Their density-of-states mass, that of one band with both spins which would hold as many carriers as all their valleys do, is 27.3 mₑ. At the edge's own wavevector, the next band of its spin lies 1.18 eV lower. Among the states within 0.1 eV of the edge, that vertical distance is no smaller. The other spin's edge lies about 0.92 eV lower.", "The gap of these bands, 1.44 eV, is well under HSE06's, 3.85, so their edges may be other states than the real ones, or have other shapes.", "The remaining notes are on the crystal's structure and ground state.", "The magnetic order is undecided, since the lowest states are too close to rank with confidence.", "The gap depends on the order: in r²SCAN and on the same k-points, another state, with opposed spins and no net moment, has a gap that is 0.09 eV wider."], "on_the_method": {"known_error": "We have no test on magnets or on bands as narrow as its electrons' and holes', whose masses depend strongly on the functional, and whose real carriers often hop as small polarons."}}, "run_times": {"this_property": ["r²SCAN single point with band energies, 4 runs (15 atoms, 210 k-points, spin-polarised): from 44 s (bands at 320 k-points) to 71 s (bands at 136 k-points) on 16 vCPUs, summing to 3.8 min.", "BoltzTraP2, band interpolation and Boltzmann transport (15 atoms, 6 bands, 400 irreducible k-points): 6 s on 4 vCPUs (AMD EPYC).", "Together these used 60 vCPU-minutes."]}}